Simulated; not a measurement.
{"formula": "C10H13N2O7Re", "space_group": "P-1", "property": "spin–orbit splittings at the band edges", "method": {"name": "r²SCAN with spin–orbit coupling", "program": "dft", "known_error": "In our tests on 11 semiconductors with no atom heavier than tellurium, r²SCAN's split-off energies were typically 5% under the measured ones (in Carrier and Wei, arXiv:cond-mat/0403409), while its gaps are usually too narrow, and its spin splittings have had only one test against measurement (Sakano et al., arXiv:1205.3005)."}, "notes": ["The bands, and so the gap, were made self-consistent with spin–orbit coupling, with no atom moved.", "The crystal has an inversion, which with time reversal keeps every level twofold, so no band's spins are split.", "Coordinates of k are in the reciprocal axes of the conventional cell.", "The remaining notes are on the crystal's structure and ground state.", "In a crystal of molecules, the gap in r²SCAN+rVV10 was typically 35 to 45% narrower than by G₀W₀ in our tests."], "caution": "The crystal's structure or ground state is in some doubt; see the notes after the results.", "structure": {"cell": {"a": 6.664, "b": 8.412, "c": 11.411, "alpha": 86.71, "beta": 78.27, "gamma": 84.77}, "sites": [["N", "2i", 0.1257, 0.1182, 0.0871], ["N", "2i", 0.2453, 0.1726, 0.2949], ["H", "2i", -0.0229, 0.1474, 0.0789], ["H", "2i", 0.1209, 0.3623, 0.1221], ["H", "2i", 0.1413, 0.4336, 0.4543], ["H", "2i", 0.129, 0.2575, 0.3237], ["H", "2i", 0.1956, 0.0534, 0.0137], ["H", "2i", 0.2707, 0.3896, 0.7742], ["H", "2i", 0.231, 0.6896, 0.7608], ["H", "2i", 0.3224, 0.2953, 0.0043], ["H", "2i", 0.3289, 0.1521, 0.3605], ["H", "2i", 0.3486, 0.4779, 0.2246], ["H", "2i", 0.4743, 0.3901, 0.6472], ["H", "2i", 0.4347, 0.688, 0.6363], ["H", "2i", 0.4473, 0.5744, 0.8943], ["Re", "2i", 0.1418, 0.9497, 0.2423], ["C", "2i", 0.1416, 0.0276, 0.6844], ["C", "2i", 0.0948, 0.7674, 0.1632], ["C", "2i", 0.1793, 0.4643, 0.6121], ["C", "2i", 0.1828, 0.8271, 0.3817], ["C", "2i", 0.233, 0.2626, 0.0923], ["C", "2i", 0.333, 0.4553, 0.6913], ["C", "2i", 0.3748, 0.6239, 0.7202], ["C", "2i", 0.3768, 0.2331, 0.1824], ["C", "2i", 0.4701, 0.9076, 0.8631], ["C", "2i", 0.4741, 0.3867, 0.1952], ["O", "2i", 0.0028, 0.5272, 0.6425], ["O", "2i", 0.0692, 0.6597, 0.1103], ["O", "2i", 0.2463, 0.4047, 0.5062], ["O", "2i", 0.2009, 0.7586, 0.4708], ["O", "2i", 0.3137, 0.0146, 0.637], ["O", "2i", 0.2955, 0.8833, 0.9187], ["O", "2i", 0.4592, 0.9546, 0.1545]], "relaxed_in": "r²SCAN+rVV10", "starting_structure": "a measured one from the Crystallography Open Database"}, "values": {"r²SCAN_gap_without_the_coupling_eV": 3.93, "r²SCAN_gap_with_the_coupling_eV": 3.84, "valence_top_at": "zone-boundary point k = (0.5, 0, 0)", "conduction_bottom_at": "Γ", "valence_spin_splitting_meV": 0, "valence_spin_splitting_coefficient_α_eV_Å": 0, "conduction_spin_splitting_meV": 0, "conduction_spin_splitting_coefficient_α_eV_Å": 0}, "ground_state": {"method": "r²SCAN+rVV10", "program": "dft", "energy_above_hull_meV_per_atom": 136, "magnetic_order": "none"}, "notes_on_the_results": {"notes": ["Without the coupling, the valence edge at the zone-boundary point k = (0.5, 0.5, 0) has three levels within 96 meV. With it, the second pair of levels there lies 23 meV lower than the first, and the third 258 meV lower. The closest fit to one threefold level has a split-off energy of 238 meV. That doesn't count as a value, since without the coupling another level lies only 75 meV beyond them, and may be among those pairs.", "Without the coupling, the conduction edge isn't a threefold level that lies clear of the other bands, so it gets no split-off energy.", "The remaining notes are on the crystal's structure and ground state.", "The crystal's relaxation moved far from the starting structure.", "Its volume ends 7% smaller than in the measured structure from which it began. The calculation leaves out thermal and zero-point expansion."]}, "run_times": {"this_property": ["r²SCAN single point, 2 runs (66 atoms): 12 s (18 k-points) and 34 s (72 k-points) on 16 vCPUs (Intel Xeon).", "r²SCAN single point with band energies, 2 runs (66 atoms, 18 k-points): 18 s (bands at 81 k-points) and 38 s (bands at 51 k-points) on 16 vCPUs.", "r²SCAN+SOC single point with band energies (66 atoms, 18 k-points, with a search for the band edges over many further k-points): 60 s on 16 vCPUs (Intel Xeon).", "Together these used 43 vCPU-minutes."]}}